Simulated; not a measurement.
{"formula": "FeNi3", "space_group": "Pm-3m", "property": "surface energy and work function", "of": {"face": "(1 1 0)", "terminations": ["FeNi, with 2 Ni at 1.24 Å beneath it as cut", "2 Ni, with FeNi at 1.24 Å beneath it as cut"]}, "method": {"name": "r²SCAN on a slab", "program": "dft", "known_error": "In our r²SCAN tests on four faces of Fe and Ni, work functions were 0.25 to 1.0 eV too low, and Fe's mean surface energy matched measurement; other magnets' are untested."}, "notes": ["The slab was started in the crystal's magnetic order, and no other was tried at the face.", "The surface stress is rough: in our test on one face of a metal, it went from 0.8 to 1.9 N/m with the mesh and the thickness.", "The moments are sizes, for each element's outermost atoms, however deep those lie. Each is within a sphere whose radius is about 0.4 of its atom's shortest bond, so a change in that bond at the face changes the value by that alone.", "The cut breaks 34.4 Fe–Ni (2.48 Å) and 34.4 Ni–Ni (2.48 Å) bonds per nm², for the two new faces together.", "The slab's two sides differ, so its energy and stress are their means, and any pair of numbers is in the order of the terminations.", "The slab is bare and stoichiometric. A learned potential (PET-OMat) chose its cut and starting positions, from which r²SCAN relaxed it, with its middle held. A reconstruction may have been missed, and no other thickness was tried.", "The remaining notes are on the crystal's structure and ground state.", "r²SCAN can give a metal moments that are too large, or that the real one lacks, and can choose the wrong order."], "values": {"mean_surface_energy_J_per_m2": 2.64, "work_function_eV": [4.04, 4.31], "mean_tensile_surface_stress_averaged_over_directions_N_per_m": 1.6, "outer_atoms_move_out_from_slab_middle_A": [{"Fe": -0.1, "Ni": -0.12}, {"Ni": -0.1}], "moment_within_spheres_of_topmost_atoms_μB": [{"Fe": 3.31, "Ni": 0.87}, {"Fe": 3.12, "Ni": 0.92}], "their_moment_within_spheres_in_the_crystal_μB": [{"Fe": 3.19, "Ni": 0.81}, {"Fe": 3.19, "Ni": 0.81}]}, "structure": {"cell": {"a": 3.514}, "sites": [["Fe", "1a", 0, 0, 0], ["Ni", "3c", 0, 0.5, 0.5]], "relaxed_in": "r²SCAN", "starting_structure": "a measured one from the Crystallography Open Database", "slab": {"atoms": 20, "thickness_A": 12.4, "surface_cell": {"a": 3.51, "b": 4.97, "gamma": 90.0}}}, "ground_state": {"method": "r²SCAN", "program": "dft", "energy_above_hull_meV_per_atom": 0, "magnetic_order": "ferromagnetic"}, "notes_on_the_results": {"notes": ["Another cut of this face gives 2.68 J/m²."]}, "run_times": {"this_property": ["The learned potential PET-OMat, first guess at the structure, which DFT may not use (4 atoms): 8 s on 4 vCPUs (Intel Xeon).", "The learned potential PET-OMat, screening and relaxations of candidate slabs, 3 runs (at most 96 atoms): from 22 s (1 face) to 78 s (8 faces) on 16 vCPUs, summing to 2.1 min.", "r²SCAN relaxation in a fixed cell, 4 runs (spin-polarised, cell with vacuum, 4 steps): from 76 s (24 atoms, 64 k-points) to 26 min (40 atoms, 48 k-points) on 16 vCPUs, summing to 38 min.", "r²SCAN single point, 5 runs (spin-polarised): from 76 s (12 atoms, 256 k-points, cell with vacuum) to 16 min (40 atoms, 88 k-points, cell with vacuum) on 16 vCPUs, summing to 31 min.", "r²SCAN single point, 3 runs (4 atoms, spin-polarised): from 2.0 min (4,864 k-points) to 2.9 min (4,752 k-points) on 4 vCPUs (Intel Xeon 6975P-C), summing to 7.6 min.", "Together these used 19 vCPU-hours.", "These runs were for 4 cuts of its faces together."]}}